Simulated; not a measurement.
{"formula": "Mg3RhCu2", "space_group": "P-3m1", "property": "plasma frequency and Fermi velocity", "method": {"name": "r²SCAN", "program": "The DFT code and BoltzTraP2 26.3.1", "known_error": "In our tests on 28 metals, its plasma frequencies missed the measured ones by 13% in the median and were mostly too high, most of all in the magnets Fe and FeSn, at 1.7 and 2.6 times the measured."}, "notes": ["BoltzTraP2 interpolated the bands from 606 irreducible k-points. The sums over the Fermi surface are at 300 K, without spin–orbit coupling. The plasma frequency is Drude's, unscreened. All electrons are taken to have one mean free path λ, which isn't calculated. Correlations that make electrons heavier are left out."], "values": {"plasma_frequency_eV": 6.76, "rms_fermi_velocity_1e5_m_per_s": 8.36, "resistivity_times_mean_free_path_1e-16_ohm_m2": 9.18, "lowest_plasma_frequency_eV": 6.75, "highest_plasma_frequency_eV": 6.79, "resistivity_times_mean_free_path_along_best_axis_1e-16_ohm_m2": 9.17, "resistivity_times_mean_free_path_along_worst_axis_1e-16_ohm_m2": 9.19}, "structure": {"cell": {"a": 4.386, "c": 5.397}, "sites": [["Mg", "1a", 0, 0, 0], ["Mg", "2d", "1/3", "2/3", 0.3323], ["Rh", "1b", 0, 0, 0.5], ["Cu", "2d", "1/3", "2/3", 0.8219]], "relaxed_in": "r²SCAN", "starting_structure": "a calculated one from the Alexandria database"}, "ground_state": {"method": "r²SCAN", "program": "dft", "energy_above_hull_meV_per_atom": 60, "magnetic_order": "none"}, "notes_on_the_results": {"notes": ["The plasma frequency is 6.75 eV in the ab plane and 6.79 along c, with a root mean square of 6.76. On their own k-mesh, these sums have 0.38 states per eV and atom at the Fermi level.", "The resistivity times λ is 9.17 × 10⁻¹⁶ Ω m² in the ab plane and 9.19 along c, with a harmonic mean of 9.18."]}, "run_times": {"this_property": ["r²SCAN single point with band energies, 4 runs (6 atoms, 486 k-points): from 11 s (bands at 320 k-points) to 16 s (bands at 231 k-points) on 4 vCPUs, summing to 51 s.", "r²SCAN single point with band energies (6 atoms, 486 k-points, bands at 606 k-points): 6 s on 16 vCPUs (AMD EPYC).", "BoltzTraP2, band interpolation and Boltzmann transport, 3 runs (6 atoms, 4 bands): from 9 s (101 irreducible k-points) to 10 s (606 irreducible k-points) on 4 vCPUs (Intel Xeon), summing to 29 s.", "Together these used 6.9 vCPU-minutes."]}}